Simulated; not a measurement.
{"film": "CuAl2", "face": "θ-CuAl₂(001)", "precursor": "[Cu(Me-amd)]2", "co_reactants": ["Al(CH3CH(CH2)CH3)3"], "abbreviations": {"CH3CH(CH2)CH3": "isobutyl, C4H9", "HMe-amd": "N,N'-dimethylacetamidine, C4H10N2", "Me-amd": "N,N'-dimethylacetamidinate, C4H9N2"}, "about": "A calculated cycle of thermal atomic layer deposition (ALD), in growth on one face of the film itself, so it says nothing of nucleation on another material. Its values are calculated, and use a measurement only where they say so. The precursor and the process may never have been tried, and volatility wasn't calculated. * marks an adsorbed species, (g) a gas and (s) a solid. Formulas show which atoms are joined, and no multiple bonds.", "caveat": "In rev-vdW-DF2's tests of this slab with Cl, CO and an adatom, a finer k-mesh than the energies' moved an energy of adsorption by up to 0.07 eV (5.8%), a wider cell (where the site was the same) by 0.02 eV (1.8%), and more held layers by 0.10 eV (8.0%), where the percentages are of those energies' mean size. The film is taken to be this form of the crystal, though it may grow in another, or be amorphous.", "series": ["Thermal ALD on θ-CuAl₂(001) with Al(CH3CH(CH2)CH3)3, in which the metal's precursor changes", "Thermal ALD on θ-CuAl₂(001) from [Cu(Me-amd)]2, in which the co-reactant changes", "Thermal ALD from [Cu(Me-amd)]2 and Al(CH3CH(CH2)CH3)3, in which the film or its face changes"], "conditions": "[Cu(Me-amd)]2 at 10 Pa for 2 s, then Al(CH3CH(CH2)CH3)3 at 100 Pa for 10 s, each followed by 5 s in vacuum. Single Cu(Me-amd) units are in equilibrium with larger molecules, which are taken to land as such units with no barrier.", "method": {"slab": "The slab was cut from the crystal at rev-vdW-DF2's lattice (a = 6.044, c = 4.870 Å), and is 7.1 Å thick, with its lowest 55% of atoms held and Al outermost. In rev-vdW-DF2 it had the lowest surface energy of 29 endings of 9 low-index faces that aren't polar, each in its smallest cell, at chemical potentials midway between those of the film's equilibria with its two neighbouring solids.", "dft": "Plane-wave PAW DFT in our DFT code. Each adsorbed fragment and each step was calculated alone on a slab about 11 to 14 Å wide. Learned potentials proposed poses and paths, and rev-vdW-DF2 gave the structures and the adsorbates' harmonic vibrations. r²SCAN+rVV10, optB88-vdW and RPBE are single points on those. optB88-vdW is close kin to rev-vdW-DF2, so their agreement shows little. RPBE has no dispersion, and can leave a molecule unbound on those structures, which acts as a false barrier to its landing, so its kinetics means little for bulky precursors.", "network": "The steps were listed by rule: the loss of each ligand, the scissions of small fragments, chosen transfers of H and of ligands, and the ways to volatile products. A step outside that list may be faster. A metal complex or silane that any of our cycles doses is taken only in the pose in which it lands, even where a step makes it on the face. Some have a form that is lower by 0.2 to about 2 eV, so such a step can be far too slow. A larger ligand breaks down only by the one or two routes that a rough search with the learned potential PET-MAD found easiest, and takes H in one order. That choice matters: for one Ru precursor, adding other cycles' carbon fragments cut the growth 7 to 600 times, and the precursor's own deposition thousands of times. The co-reactant by itself runs on all this cycle's steps, which depend on the precursor's ligands, so its own deposit, and whether growth counts as self-limited, can differ greatly between cycles on one face.", "rates": "Harmonic transition-state theory, on the adsorbates' own modes less a saddle's lowest, with those under 50 cm⁻¹ raised to that, and ideal gases with their full entropy. There's no tunnelling, and equivalent paths count once. Diffusion and a molecule's landing in its adsorbed state are assumed to have no barrier. An atom joins or leaves a solid, with no barrier, as a bare adatom. On a flat face a lone one usually lies well above the solid, so the last ligand may leave more easily at a real step or island. A metal atom can also do so with one of the face's O, as at a kink, and in a further run with one halogen. Either can give etching, which may or may not be real. Where DFT's layers of a compound film's own elements, or of Al or Zn, gather into islands, atoms also pass straight between those and the solids, which can speed etching as well as growth, though a step's values are a lone adatom's. Other atoms first have to leave theirs.", "simulation": "Our own mean-field rate equations, with 15 sites a nm² and nothing fitted to measurements, ran from the clean face for up to 100 cycles. Residues can go on building up for thousands, so even a growth that isn't marked as still changing may later fall, or stop. By-products never return, one with a metal, Si or B but no C or H leaves no faster than its vapour pressure in that functional allows (where it isn't also a reactant, and the calculated solids and 100 Pa of O2 can make it up; RPBE's is often many powers of ten above the others', and can give false etching), and the face keeps its structure. In a cycle, residues stay on top and block the face, and a solid that their chemical potentials favour is only noted. The precursor was also run by itself, on the steps that all its cycles on this face share, and once more with its metal's carbides, nitrides, oxides and phosphides free to grow and one atomic layer of the film within reach. Any carbon of its own can also become graphite, with no barrier, in a third such run, and in no other. In those three its own O, and its N except on a nitride, are crowded as its other fragments are. No other solid has a surface of its own, so the model can miss the growth of an oxide that ends a real window. The cycles ended sooner only where they repeated exactly, or were very slow to integrate. Any others are marked as still changing if their deposit varied by over 5% plus 0.005 atoms a nm² in the last 30, unless they swing. A swing's mean can depend on the time steps. The metal and each calculated compound of the film's two elements can grow, with no barrier to nucleation or to mixing, though a bare metal atom reaches a compound only through its pure solid, and one atomic layer of the earlier film can react in each cycle, or in the whole of a reactant's run by itself. Many windows rest on that depth. Bare foreign adatoms that are under 1e-20 a site name no solid, unless the face also holds islands of them, or bare carbon chains.", "crowding": "A fragment's binding weakens as in DFT's layers of it, or of one with the same two or more atoms other than H, and steeply beyond the densest, which a small cell can make too sharp for a large ligand. Any other, and NH3, is raised by the layer's spreading pressure times its van der Waals footprint, and if it's volatile by at most its binding. Any attraction in DFT's layers is left out, unless single atoms gather into islands. A gas with a calculated vapour pressure counts as volatile above 1e-4 Pa, a sharp switch that can itself start or stop the growth. Only this cycle's own layers lend their curves, so another cycle on this face may crowd the same fragment differently. A molecule that may lie on top of the layer takes almost no room, so one that evaporates slowly can pile up past a layer. A metal complex's saddle is raised as its reactants are, and any other by the mean of its two sides. There are no hydrogen bonds between unlike species, so NH3 and H2O are hindered too much. In 5678 of our rev-vdW-DF2 calculations of a fragment or a saddle in a layer of another, made after this rule was chosen, the mean rise was 0.52 eV, and 0.80 eV by this rule, whose mean error was 0.50 eV (77% of the rises' mean size). 40% of those layers were of O, CO, Cl or F, and 75% on pure metals. A full layer can jam, since a step's products need their whole size in it, which can give a false lack of growth. Growth can be very sensitive to those sizes: making one residue 7% smaller cut one cycle's a hundredfold, and giving fragments that differ only in H their own sizes, in place of one, moved some onsets by over 200 K, in several functionals alike. The model also assumes that H crowds only H, that bare metal atoms crowd only each other, that a co-reactant's own O, N, halogen, Si, B, Al or Zn species crowd only each other (but for O beside a halide or oxide precursor), and that all the rest crowd each other. In DFT's layers those groups do crowd each other. The assumption stands in for a real layer's defects and for reactions on top of it, so the groups' amounts can add up to more than a real face holds. One further run has a single group. Where a layer was calculated in two cells, and its lone fragment binds more strongly in the wider one than in the narrower, that gain is left out, as is any smaller repulsion."}, "checks_against_measurements": ["This model missed our pass mark against published processes (70% of each outcome right, and temperatures within 50 K, better than guessing their median and 75% in order). So did an earlier version, whose cases guided its changes. It ran at its own doses, on flat faces, and is fitted to no case, but wasn't built blind to any. Growth counted, self-limited or not, at any temperature that the paper tried, unless one foreign solid stayed favoured. The figures are rev-vdW-DF2's. Its new cases are too few for a pass. Of 6 processes that grew the metal, it grew it in 3, but all of those are just old cases with one more dose. In 6 that grew an oxide or a nitride, it grew no metal, but nothing else either. For 7 precursors, its temperatures of decomposition were a mean 219 K from the published ones (42% of the absolute temperature; +162 K with its sign), or 120 K (23%; +40 K) if their carbon can become graphite, against 85 K for guessing their median. Many of the published ones are only upper bounds, and one is disputed. On the old cases, which are no test of the changes, it grew the metal in 19 of the 24 that did (RPBE in 4, and rev-vdW-DF2 in 2 if every adsorbate crowds every other), and wrongly in 3 of the 11 that didn't. It was off by 78 K (16%; +58 K) in 18 lowest reported temperatures of growth, against 47 K for guessing, and by 267 K (50%; +255 K) in 8 of decomposition, or 126 K (24%; +37 K) with graphite, against 86 K. Temperatures outside 50 to 650 °C count as those ends, and without graphite 9 of the 15 precursors didn't decompose below 650 °C. Most of the processes that grew the metal burn the ligands of Ru, Rh or Ir, and none confirms the model's growth from a chloride, or of a silicide or an aluminide.", "Against the tabulated enthalpies of 26 whole reactions of 12 precursors (halides, carbonyls and RuO₄), for each molecule of precursor, the mean absolute error was 1.57 eV (47% of the mean size) in rev-vdW-DF2, 1.59 (47%) in r²SCAN+rVV10, 1.94 (57%) in optB88-vdW and 1.76 (52%) in RPBE. Every one was too far uphill in every method, so the methods' spread doesn't show this error. VASP repeated three of them in all but RPBE, and was a further 0.05 to 0.36 eV uphill (2% to 13% of the error). In rev-vdW-DF2, 93 differences between them of over 0.3 eV (5.1 on average) were 15% off, and 95% had the right sign. So rev-vdW-DF2 missed our pass mark (0.5 eV and 15%). For 3 that burn two precursors' ligands, the mean absolute error was 5.53 eV (8.9% of the mean size) in rev-vdW-DF2, 4.46 (7.1%) in r²SCAN+rVV10, 5.67 (9.1%) in optB88-vdW and 4.88 (7.8%) in RPBE. So rev-vdW-DF2 missed our pass mark (the same).", "Against 15 barriers of small molecules on Ru, Rh, Ir and NiAl, derived from measurements (three are those of functionals that match molecular beams, one of them RPBE), the mean absolute error was 0.41 eV (46% of the mean size) in rev-vdW-DF2, 0.50 (55%) in r²SCAN+rVV10, 0.35 (39%) in optB88-vdW and 0.16 (18%) in RPBE. On average rev-vdW-DF2 put the 7 from the gas 0.56 eV (77%) too low, the 5 splittings on the surface 0.29 eV (31%) too low and the 3 recombinations 0.28 eV (22%) too high. In rev-vdW-DF2, 29 differences between them of over 0.2 eV (0.87 on average) were 58% off, and 86% had the right sign. So rev-vdW-DF2 missed our pass mark (0.2 eV and 25%, with differences under 50% off and 85% right in sign). RPBE met it. Trends between faces are barely tested. No measured case had a halogen, a precursor or a large ligand, or was on Mo or a silicide.", "Against 9 binding energies of H, O and small molecules on Ru, Rh and Ir, derived from measurements, the mean absolute error was 0.33 eV (29% of the mean size) in rev-vdW-DF2, 0.49 (43%) in r²SCAN+rVV10, 0.33 (29%) in optB88-vdW and 0.29 (25%) in RPBE. In rev-vdW-DF2, all of them were too strong. RPBE's error is mostly that of NH₃ and two alkanes, which it binds too weakly or not at all. In rev-vdW-DF2, 7 differences between them of over 0.2 eV (0.61 on average) were 25% off, and 100% had the right sign. So rev-vdW-DF2 missed our pass mark (0.2 eV and 25%, with differences under 50% off and 85% right in sign). Trends between faces are barely tested. No measured case had a halogen, a precursor or a large ligand, or was on Mo or a compound."], "this_network": {"fragments": 69, "steps": {"with a saddle": 97, "with no saddle on their lowest proposed path": 2, "with an estimated top": 2}, "layers": 15}, "how_steps_are_given": "Each functional's list is the reaction energy and the barrier (electronic, in eV), and log10 of the rate constant per second at 200, 300 and 400 °C. All are for the bare face, and count from reactants that lie apart, so crowding changes them. A rate is the constant times each reactant's coverage, and a landing's is for one site at its dose's pressure. The bonds and the prefactor are rev-vdW-DF2's, and the prefactor goes with the electronic barrier at 300 °C. The lists of fastest steps rank only scissions, chosen transfers and desorption, and not additions or most other reverse steps, which may be faster.", "cycle": {"simulation": "rev-vdW-DF2's at 275 °C", "outcome": "growth, off the film's composition, with solid C favoured; the co-reactant by itself, from the clean face, goes on depositing its own metal", "its last cycle's balance for each Cu atom, to two figures, without traces but with side reactions, which an endless supply of gas can make huge": "1.3 Al(CH3CH(CH2)CH3)3(g) + 0.5 [Cu(Me-amd)]2(g) → 0.11 Cu9Al4(s) + 0.9 Al(CH3CH(CH2)CH3)2(Me-amd)(g) + 2.2 CH3C(CH2)CH3(g) + 0.13 C2H2(g) + 0.15 HCN(g) + 1.4 H2(g)", "route": "One closed route along that cycle's net flows, for one unit of Cu9Al4. Others run beside it, so its net reaction needn't be the balance.", "net": {"reaction": "13 Al(CH3CH(CH2)CH3)3(g) + 9/2 [Cu(Me-amd)]2(g) → Cu9Al4(s) + 9 Al(CH3CH(CH2)CH3)2(Me-amd)(g) + 21 CH3C(CH2)CH3(g) + 21/2 H2(g)", "electronic energy, and free energy at 200, 300 and 400 °C with each gas at 1 bar, in eV": {"rev-vdW-DF2": [-6.2, -25.35, -28.75, -32.16], "r²SCAN+rVV10": [-6.65, -25.8, -29.2, -32.61], "optB88-vdW": [-5.71, -24.86, -28.26, -31.67], "RPBE": [-7.65, -26.8, -30.2, -33.61]}, "agreement": "The functionals agree on the sign at 300 °C, where they differ by up to 1.94 eV, or 7% of its mean size.", "by_other_methods": {"about": "Enthalpy at 298 K, partly from measurement. The gases and the solid's free atoms are in each method, in Gaussians, with rev-vdW-DF2's vibrations. The atoms condense by their elements' measured enthalpies of sublimation (CRC Handbook, 2000), and a compound forms from its elements in rev-vdW-DF2. It has no spin–orbit coupling, whose lowering of a heavy atom would put deposition further downhill. No rate or simulation uses it. Against the tabulated enthalpies of 12 reductions of gaseous halides and oxides by H₂, the mean absolute error was 0.46 eV (20% of the mean size) in ωB97M-V, 0.55 (23%) in ωB97M(2) and 0.35 (15%) in CCSD(T). So ωB97M-V missed our pass mark (0.5 eV and 15%). On the 26 reactions by which the slabs' methods were checked, the mean absolute error was 0.72 eV (21% of the mean size) in ωB97M-V, 0.85 (25%) in ωB97M(2) and 0.32 (9.4%) in CCSD(T). On the 3 that burn ligands, the mean absolute error was 1.68 eV (2.7% of the mean size) in ωB97M-V, 1.68 (2.7%) in ωB97M(2) and 0.32 (2.1%) in CCSD(T) (on the 1 that gave a value). No scored case had Rh or Ir.", "enthalpy_at_25_°C_eV": {"CCSD(T)": -4.26, "ωB97M-V": -6.81, "ωB97M(2)": -3.72}}}, "doses": [{"dose": "[Cu(Me-amd)]2", "sum": "9/4 Cu9Al4(s) + 9/2 [Cu(Me-amd)]2(g) → 9 Al(Me-amd)* + 117/4 Cu*", "steps": [{"step": "[Cu(Me-amd)]2(g) → 2 Cu(Me-amd)*", "times": "9/2", "rev-vdW-DF2": [-4.31, 0.0, 3.7, 3.6, 3.6], "r²SCAN+rVV10": [-4.68, 0.0, 3.7, 3.6, 3.6], "optB88-vdW": [-4.41, 0.0, 3.7, 3.6, 3.6], "RPBE": [-2.91, 0.0, 3.7, 3.6, 3.6]}, {"step": "Cu(Me-amd)* → Cu* + Me-amd*", "times": "9", "rev-vdW-DF2": [-0.3, 0.27, 9.5, 10.0, 10.3], "r²SCAN+rVV10": [-0.39, 0.35, 8.6, 9.2, 9.7], "optB88-vdW": [-0.37, 0.21, 10.0, 10.4, 10.7], "RPBE": [-0.16, 0.42, 7.8, 8.6, 9.1], "bonds_at_the_saddle": "Cu–N 2.89 Å", "log10_prefactor": 12.3}, {"step": "1/4 Cu9Al4(s) → 9/4 Cu(s) + Al*", "times": "5", "reaction_energy_eV": {"rev-vdW-DF2": 0.75, "r²SCAN+rVV10": 0.91, "optB88-vdW": 0.67, "RPBE": 0.72}}, {"step": "Al* + Me-amd* → Al(Me-amd)*", "times": "9", "rev-vdW-DF2": [0.28, 0.65, 5.9, 7.1, 8.0], "r²SCAN+rVV10": [0.28, 0.74, 5.0, 6.4, 7.4], "optB88-vdW": [0.65, 6.0, 7.2, 8.0], "RPBE": [0.81, 0.86, 3.6, 5.0, 6.1], "bonds_at_the_saddle": "Al–N 2.70 Å", "log10_prefactor": 12.9}, {"step": "Cu(s) → Cu*", "times": "81/4", "reaction_energy_eV": {"rev-vdW-DF2": 0.4, "r²SCAN+rVV10": 0.4, "optB88-vdW": 0.36, "RPBE": 0.32}}, {"step": "1/5 Cu9Al4(s) + Al* → 9/5 CuAl(s)", "times": "5", "reaction_energy_eV": {"rev-vdW-DF2": -0.31, "r²SCAN+rVV10": -0.42, "optB88-vdW": -0.28, "RPBE": -0.26}}, {"step": "CuAl(s) → Cu(s) + Al*", "times": "9", "reaction_energy_eV": {"rev-vdW-DF2": 0.51, "r²SCAN+rVV10": 0.64, "optB88-vdW": 0.46, "RPBE": 0.46}}]}, {"dose": "Al(CH3CH(CH2)CH3)3", "sum": "13 Al(CH3CH(CH2)CH3)3(g) + 9 Al(Me-amd)* + 117/4 Cu* → 13/4 Cu9Al4(s) + 9 Al(CH3CH(CH2)CH3)2(Me-amd)(g) + 21 CH3C(CH2)CH3(g) + 21/2 H2(g)", "steps": [{"step": "Al(CH3CH(CH2)CH3)3(g) → Al(CH3CH(CH2)CH3)3*", "times": "13", "rev-vdW-DF2": [-1.32, 0.0, 4.8, 4.7, 4.7], "r²SCAN+rVV10": [-1.38, 0.0, 4.8, 4.7, 4.7], "optB88-vdW": [-1.46, 0.0, 4.8, 4.7, 4.7], "RPBE": [0.31, 0.31, -4.7, -4.0, -3.4]}, {"step": "Al(CH3CH(CH2)CH3)3* → Al(CH3CH(CH2)CH3)2* + CH3CH(CH2)CH3*", "times": "13", "note": "Its lowest proposed path had no saddle. Any further barrier is the height of a pose on that path over the lowest one.", "rev-vdW-DF2": [-0.23, 9.6, 10.0, 10.3], "r²SCAN+rVV10": [-0.08, 0.19, 10.0, 10.4, 10.6], "optB88-vdW": [-0.27, 0.32, 8.7, 9.2, 9.6], "RPBE": [-0.52, 0.48, 7.0, 7.9, 8.5], "log10_prefactor": 12.1}, {"step": "Al(CH3CH(CH2)CH3)2* → Al(CH3CH(CH2)CH3)* + CH3CH(CH2)CH3*", "times": "13", "rev-vdW-DF2": [-0.12, 0.18, 10.3, 10.7, 10.9], "r²SCAN+rVV10": [-0.23, 0.08, 11.3, 11.5, 11.6], "optB88-vdW": [-0.02, 0.28, 9.3, 9.8, 10.2], "RPBE": [-0.29, 0.18, 10.3, 10.6, 10.9], "bonds_at_the_saddle": "Al–C 2.84 Å", "log10_prefactor": 12.2}, {"step": "Al(CH3CH(CH2)CH3)* → Al* + CH3CH(CH2)CH3*", "times": "13", "rev-vdW-DF2": [-0.18, 0.36, 8.5, 9.2, 9.6], "r²SCAN+rVV10": [-0.03, 0.47, 7.3, 8.2, 8.8], "optB88-vdW": [-0.22, 0.37, 8.5, 9.1, 9.6], "RPBE": [-0.14, 0.5, 7.0, 7.9, 8.6], "bonds_at_the_saddle": "Al–C 2.35 Å", "log10_prefactor": 12.4}, {"step": "Al(Me-amd)* + CH3CH(CH2)CH3* → Al(CH3CH(CH2)CH3)(Me-amd)*", "times": "9", "rev-vdW-DF2": [-0.33, 0.4, 7.7, 8.5, 9.0], "r²SCAN+rVV10": [-0.61, 0.22, 9.7, 10.1, 10.4], "optB88-vdW": [-0.27, 0.5, 6.7, 7.7, 8.3], "RPBE": [-0.23, 0.55, 6.2, 7.2, 7.9], "bonds_at_the_saddle": "Al–C 2.49 Å", "log10_prefactor": 12.0}, {"step": "Al(CH3CH(CH2)CH3)(Me-amd)* + CH3CH(CH2)CH3* → Al(CH3CH(CH2)CH3)2(Me-amd)*", "times": "9", "rev-vdW-DF2": [0.19, 0.89, 1.3, 3.0, 4.2], "r²SCAN+rVV10": [0.23, 0.91, 1.1, 2.8, 4.0], "optB88-vdW": [0.09, 0.87, 1.6, 3.2, 4.4], "RPBE": [0.27, 1.14, -1.3, 0.8, 2.3], "bonds_at_the_saddle": "Al–C 2.23 Å", "log10_prefactor": 10.9}, {"step": "Al(CH3CH(CH2)CH3)2(Me-amd)* → Al(CH3CH(CH2)CH3)2(Me-amd)(g)", "times": "9", "rev-vdW-DF2": [1.92, 1.92, 1.7, 5.2, 7.7], "r²SCAN+rVV10": [2.11, 2.11, -0.2, 3.6, 6.3], "optB88-vdW": [2.11, 2.11, -0.3, 3.6, 6.3], "RPBE": [-0.12, 0.0, 13.0, 13.1, 13.1], "log10_prefactor": 22.2}, {"step": "CH3CH(CH2)CH3* → CH3C(CH2)CH3* + H*", "times": "21", "rev-vdW-DF2": [0.27, 0.9, 4.7, 6.2, 7.2], "r²SCAN+rVV10": [0.19, 0.96, 4.0, 5.6, 6.7], "optB88-vdW": [0.22, 0.9, 4.7, 6.2, 7.2], "RPBE": [0.54, 1.03, 3.3, 5.0, 6.2], "bonds_at_the_saddle": "C–H 1.97 Å", "log10_prefactor": 14.1}, {"step": "CH3C(CH2)CH3* → CH3C(CH2)CH3(g)", "times": "21", "rev-vdW-DF2": [0.97, 0.97, 7.5, 9.2, 10.4], "r²SCAN+rVV10": [1.15, 1.15, 5.6, 7.7, 9.1], "optB88-vdW": [1.04, 1.04, 6.8, 8.6, 9.9], "RPBE": [0.12, 0.12, 13.0, 13.1, 13.1], "log10_prefactor": 17.8}, {"step": "2 H* → H2*", "times": "21/2", "rev-vdW-DF2": [0.13, 0.76, 5.3, 6.6, 7.6], "r²SCAN+rVV10": [0.1, 0.66, 6.5, 7.6, 8.4], "optB88-vdW": [0.22, 0.9, 3.9, 5.5, 6.6], "RPBE": [0.07, 0.81, 4.8, 6.2, 7.2], "bonds_at_the_saddle": "H–H 1.10 Å", "log10_prefactor": 13.3}, {"step": "H2* → H2(g)", "times": "21/2", "rev-vdW-DF2": [0.05, 0.05, 11.3, 11.2, 11.2], "r²SCAN+rVV10": [0.05, 0.05, 11.3, 11.3, 11.2], "optB88-vdW": [0.06, 0.06, 11.2, 11.1, 11.1], "RPBE": [-0.01, 0.0, 12.0, 11.8, 11.6], "log10_prefactor": 11.7}, {"step": "Cu* → Cu(s)", "times": "117/4", "reaction_energy_eV": {"rev-vdW-DF2": -0.4, "r²SCAN+rVV10": -0.4, "optB88-vdW": -0.36, "RPBE": -0.32}}, {"step": "Cu(s) + Al* → CuAl(s)", "times": "13", "reaction_energy_eV": {"rev-vdW-DF2": -0.51, "r²SCAN+rVV10": -0.64, "optB88-vdW": -0.46, "RPBE": -0.46}}, {"step": "9/5 CuAl(s) → 1/5 Cu9Al4(s) + Al*", "times": "65/9", "reaction_energy_eV": {"rev-vdW-DF2": 0.31, "r²SCAN+rVV10": 0.42, "optB88-vdW": 0.28, "RPBE": 0.26}}, {"step": "9/4 Cu(s) + Al* → 1/4 Cu9Al4(s)", "times": "65/9", "reaction_energy_eV": {"rev-vdW-DF2": -0.75, "r²SCAN+rVV10": -0.91, "optB88-vdW": -0.67, "RPBE": -0.72}}]}]}, "competing_reactions": {"fastest_steps_of_each_reactant_and_ligand": {"Cu(Me-amd)*": [{"step": "Cu(Me-amd)* → Cu* + Me-amd*", "values": "as above"}, {"step": "Cu(Me-amd)* → Cu(CH3NC(CH3)NCH2)* + H*", "rev-vdW-DF2": [0.19, 0.68, 5.5, 6.4, 7.1], "r²SCAN+rVV10": [0.27, 0.56, 6.8, 7.5, 8.0], "optB88-vdW": [0.12, 0.64, 6.0, 6.9, 7.5], "RPBE": [0.26, 1.3, -1.1, 1.0, 2.5], "bonds_at_the_saddle": "C–H 1.77 Å", "log10_prefactor": 12.4}, {"step": "Cu(Me-amd)* + H* → Cu* + HMe-amd*", "note": "Its top isn't a converged saddle, but is held where a learned potential's was.", "rev-vdW-DF2": [-0.16, 1.1, 0.4, 2.5, 3.9], "r²SCAN+rVV10": [-0.4, 0.97, 1.9, 3.6, 4.9], "optB88-vdW": [-0.16, 1.2, -0.6, 1.6, 3.2], "RPBE": [0.34, 1.34, -2.1, 0.3, 2.1], "log10_prefactor": 12.1}, {"step": "Cu(Me-amd)* → Cu(Me-amd)(g)", "rev-vdW-DF2": [4.42, 4.42, -26.7, -18.7, -13.2], "r²SCAN+rVV10": [4.83, 4.83, -31.0, -22.3, -16.2], "optB88-vdW": [4.48, 4.48, -27.3, -19.3, -13.6], "RPBE": [3.41, 3.41, -15.9, -9.8, -5.6], "log10_prefactor": 20.2}], "Al(CH3CH(CH2)CH3)3*": [{"step": "Al(CH3CH(CH2)CH3)3* → Al(CH3CH(CH2)CH3)2* + CH3CH(CH2)CH3*", "values": "as above"}, {"step": "Al(CH3CH(CH2)CH3)3* → Al(CH3CH(CH2)CH3)3(g)", "rev-vdW-DF2": [1.32, 1.32, 5.2, 7.5, 9.1], "r²SCAN+rVV10": [1.38, 1.38, 4.5, 6.9, 8.6], "optB88-vdW": [1.46, 1.46, 3.7, 6.3, 8.0], "RPBE": [-0.31, 0.0, 13.0, 13.1, 13.1], "log10_prefactor": 19.1}], "Me-amd*": [{"step": "Me-amd* → CH3CNCH3* + CH3N*", "rev-vdW-DF2": [-0.58, 0.47, 8.4, 9.1, 9.7], "r²SCAN+rVV10": [-0.67, 0.5, 8.1, 8.9, 9.4], "optB88-vdW": [-0.68, 0.36, 9.5, 10.1, 10.4], "RPBE": [-0.42, 0.72, 5.7, 6.9, 7.8], "bonds_at_the_saddle": "C–N 2.03 Å", "log10_prefactor": 13.2}, {"step": "Me-amd* → CH3NC(CH3)NCH2* + H*", "rev-vdW-DF2": [0.19, 1.07, 2.4, 4.0, 5.2], "r²SCAN+rVV10": [0.15, 1.11, 2.0, 3.7, 4.9], "optB88-vdW": [0.15, 1.05, 2.6, 4.2, 5.4], "RPBE": [0.39, 1.48, -2.0, 0.4, 2.1], "bonds_at_the_saddle": "C–H 1.75 Å", "log10_prefactor": 13.5}], "CH3CH(CH2)CH3*": [{"step": "CH3CH(CH2)CH3* → CH3C(CH2)CH3* + H*", "values": "as above"}]}, "the_precursor_alone": {"about": "One dose and purge of the precursor on the clean face at 400 °C, in rev-vdW-DF2's simulation.", "gases_given_off_less_taken_up_per_nm2": {"H2(g)": 30, "HCN(g)": 18, "C2H2(g)": 17, "[Cu(Me-amd)]2(g)": -9.7, "CH3CHNCH3(g)": 8.1, "CH2NH(g)": 1.7, "CH3NC(CH3)NCH2(g)": 0.042}, "left_on_each_nm2": {"N*": 11, "Cu*": 2.0, "Al(Me-amd)*": 0.14}, "one_of_its_routes": "4/7 CuAl2(s) + [Cu(Me-amd)]2(g) → 2/7 Cu9Al4(s) + 2 CH3CHNCH3(g) + 2 HCN(g) + H2(g)", "steps": [{"step": "[Cu(Me-amd)]2(g) → 2 Cu(Me-amd)*", "values": "as above"}, {"step": "Cu(Me-amd)* → Cu* + Me-amd*", "times": "2", "values": "as above"}, {"step": "Me-amd* → CH3CNCH3* + CH3N*", "times": "2", "values": "as above"}, {"step": "CH3N* → CH2N* + H*", "times": "2", "rev-vdW-DF2": [0.79, 1.35, -0.3, 2.0, 3.6], "r²SCAN+rVV10": [0.89, 1.41, -1.0, 1.4, 3.1], "optB88-vdW": [0.72, 1.32, 0.0, 2.3, 3.8], "RPBE": [0.84, 1.39, -0.7, 1.6, 3.3], "bonds_at_the_saddle": "C–H 2.48 Å", "log10_prefactor": 13.8}, {"step": "CH2N* → HCN* + H*", "times": "2", "rev-vdW-DF2": [0.9, 1.29, 1.1, 3.3, 4.8], "r²SCAN+rVV10": [1.16, 1.4, -0.1, 2.3, 3.9], "optB88-vdW": [0.76, 1.21, 2.0, 4.0, 5.4], "RPBE": [0.92, 1.33, 0.7, 2.9, 4.5], "bonds_at_the_saddle": "C–H 1.96 Å", "log10_prefactor": 14.6}, {"step": "CH3CNCH3* + H* → CH3CHNCH3*", "times": "2", "rev-vdW-DF2": [-0.78, 0.35, 8.8, 9.5, 10.0], "r²SCAN+rVV10": [-0.98, 0.23, 10.1, 10.5, 10.9], "optB88-vdW": [-0.71, 0.4, 8.3, 9.1, 9.6], "RPBE": [-0.7, 0.33, 9.1, 9.7, 10.1], "bonds_at_the_saddle": "C–H 1.58 Å", "log10_prefactor": 12.6}, {"step": "CH3CHNCH3* → CH3CHNCH3(g)", "times": "2", "rev-vdW-DF2": [2.16, 2.16, -3.9, -0.1, 2.6], "r²SCAN+rVV10": [2.42, 2.42, -6.7, -2.3, 0.7], "optB88-vdW": [2.24, 2.24, -4.8, -0.8, 2.0], "RPBE": [1.15, 1.15, 6.8, 8.8, 10.2], "log10_prefactor": 18.9}, {"step": "HCN* → HCN(g)", "times": "2", "rev-vdW-DF2": [1.7, 1.7, -0.6, 2.5, 4.6], "r²SCAN+rVV10": [1.72, 1.72, -0.8, 2.4, 4.5], "optB88-vdW": [1.85, 1.85, -2.2, 1.2, 3.5], "RPBE": [1.1, 1.1, 5.8, 7.8, 9.2], "log10_prefactor": 17.5}, {"step": "2 H* → H2*", "values": "as above"}, {"step": "H2* → H2(g)", "values": "as above"}, {"step": "Cu* → Cu(s)", "times": "2", "values": "as above"}, {"step": "9/14 CuAl2(s) → 1/14 Cu9Al4(s) + Al*", "times": "8/9", "reaction_energy_eV": {"rev-vdW-DF2": 0.19, "r²SCAN+rVV10": 0.25, "optB88-vdW": 0.14, "RPBE": 0.15}}, {"step": "9/4 Cu(s) + Al* → 1/4 Cu9Al4(s)", "times": "8/9", "values": "as above"}]}, "by_thermodynamics": {"about": "Each reactant's most favourable overall reaction by itself or with the film, whatever its rate, among the calculated solids and this network's gases, by rev-vdW-DF2's free energy at 300 °C.", "[Cu(Me-amd)]2": {"reaction": "50/3 CuAl2(s) + [Cu(Me-amd)]2(g) → 8/3 Al4C3(s) + 56/3 CuAl(s) + 4 AlN(s) + 9 H2(g)", "electronic energy, and free energy at 200, 300 and 400 °C with each gas at 1 bar, in eV": {"rev-vdW-DF2": [-14.93, -20.02, -20.63, -21.26], "r²SCAN+rVV10": [-17.41, -22.5, -23.11, -23.74], "optB88-vdW": [-17.39, -22.48, -23.1, -23.72], "RPBE": [-9.84, -14.93, -15.54, -16.17]}, "agreement": "The functionals agree on the sign at 300 °C, where they differ by up to 7.57 eV, or 37% of its mean size."}, "Al(CH3CH(CH2)CH3)3": {"reaction": "15 CuAl2(s) + Al(CH3CH(CH2)CH3)3(g) → 4 Al4C3(s) + 15 CuAl(s) + 27/2 H2(g)", "electronic energy, and free energy at 200, 300 and 400 °C with each gas at 1 bar, in eV": {"rev-vdW-DF2": [-0.11, -8.96, -10.18, -11.41], "r²SCAN+rVV10": [-1.22, -10.07, -11.29, -12.53], "optB88-vdW": [-2.21, -11.07, -12.28, -13.52], "RPBE": [4.14, -4.71, -5.93, -7.16]}, "agreement": "The functionals agree on the sign at 300 °C, where they differ by up to 6.35 eV, or 64% of its mean size."}}, "decomposition_in_the_gas": {"method": "Single points in Gaussian bases in our DFT code, on PBE0-D3(BJ) structures, for the single steps that a search with the learned potential OrbMol-v2 found likeliest. Saddles have transition-state theory's rates, and bonds that break without one a ceiling, from rejoining at every collision. The rates are for 10 Pa of the vapour in 100 Pa of N2, and are forward ones alone, so less is lost where the products rejoin. Surfaces, chains and routes of several steps aren't counted, and can be far faster. Against 5 measured rates of silanes' and aluminium alkyls' eliminations at high pressure, the rates were off by a mean factor of 18.1 in ωB97M-V, 19.8 in PBE0-D3(BJ) and 86.0 in r²SCAN-D4. As free-energy barriers, in ωB97M-V, 8 differences between them of over 0.2 eV (0.68 on average) were 29% off, and 100% had the right sign. So ωB97M-V missed our pass mark (tenfold, with differences under 50% off and 85% right in sign). No transition metal's rate was checked, nor the slowing at low pressure. These rates aren't in the simulation.", "[Cu(Me-amd)]2": {"fastest_at_400_°C": "Cu(Me-amd) → CuH + CH3NC(CH3)NCH2", "doubts": ["These are the rates of the route through single Cu(Me-amd) alone, and neither the vapour's rate nor a ceiling on it: at 300 °C it's mostly oligomers, which may decompose far faster by themselves."], "log10 of the calculated channels' forward rate per second at 200, 300 and 400 °C": {"ωB97M-V": [-14.0, -7.5, -3.3], "PBE0-D3(BJ)": [-16.1, -9.0, -4.3], "r²SCAN-D4": [-18.1, -10.8, -6.0], "ωB97M(2)": [-18.1, -10.6, -5.7], "CCSD(T)": [-17.8, -10.3, -5.5]}, "notes_on_the_results": {"doubts": ["The splitting of Cu2(Me-amd)2 isn't counted as decomposition. In ωB97M-V, under 0.1% of the formula units in 10 Pa are single Cu(Me-amd) at 100 °C, and under 0.1% at 400 °C. The total lacks their reactions with each other, and the oligomers' own channels."]}}, "Al(CH3CH(CH2)CH3)3": {"fastest_at_400_°C": "Al(CH3CH(CH2)CH3)3 → AlH(CH3CH(CH2)CH3)2 + CH3C(CH2)CH3", "doubts": ["Some of these results are doubtful; see the notes after them."], "log10 of the calculated channels' forward rate per second at 200, 300 and 400 °C": {"ωB97M-V": [1.4, 3.6, 5.1], "PBE0-D3(BJ)": [2.2, 4.3, 5.7], "r²SCAN-D4": [3.6, 5.4, 6.4], "ωB97M(2)": [1.1, 3.3, 4.9], "CCSD(T)": [1.1, 3.3, 4.9]}, "notes_on_the_results": {"doubts": ["This molecule is one of the check's. At 140 °C and high pressure, ωB97M-V's rate for single molecules is 280 times too fast."]}}}}, "simulated_growth": {"about": "Simulated every 25 °C. Growth is the metal's atoms a nm² in the last cycle, and counts from 0.15. It's unlimited, as in chemical vapour deposition, if it's over 30 or if a dose of the precursor by itself still deposits over a quarter as much after 200 to 1,900 s of it, on the shared steps, which lack any traps or routes that this cycle's add. That deposit may then still be changing, by tenfold or more. What one reactant deposits otherwise is named at about that share, and etching is a net loss of the metal. Such rates assume an endless supply of gas. Self-limited growth needn't be saturated, since the cycle may clear the residues that stop a reactant by itself. A window is where growth is self-limited, the metal's share of the deposit is within 9 at.% of the film's, the precursor doesn't go on depositing with its residues, and no foreign solid is named. One is named only if it's favoured at the end of every dose (in unlimited growth, of the precursor's), among the elements and the incomplete set of compounds, nearly all binary, that were calculated. The face also has to hold over one atom a nm² of each of its foreign elements, even if only in whole ligands, so a solid may be favoured within a window too. Of several, the one that gains most for each of its atoms is named, though another may be more stable. Where the cycles swing, and no solid passes that test in all of them, one that passes it in over half of them is named. Here the precursor by itself gets up to 2,900 s, which end in up to 600 doses of 2 s. All four functionals put every checked deposition from a halide, a carbonyl or RuO4 too far uphill, by about half of its enthalpy's mean size, so a lack of growth, or etching, may be false even where they agree.", "doubt": "Any metal from the precursor by itself grows at this compound face's rates, though it would soon cover the face, so such growth may be false. As the precursor lands, a ligand already lets go of much of its hold on the metal, so its binding includes that, and its first barriers aren't those of the whole molecule. Whether a search finds such a form is partly chance, and can make similar precursors' binding differ by over 2 eV. The precursor's carbon has no sink in the model's main runs, so any that stays shuts the face, and limits the growth by assumption. A lack of deposition by the precursor alone, or a window's upper end, is therefore no sign that it's stable. In the other limit, if its carbon can also become graphite with no barrier, which may be too easy, the precursor alone first goes on depositing at 625 °C in rev-vdW-DF2. Only bare C atoms and chains become graphite, so any other fragments can jam the face, and delay that by over 100 K. At 325 °C in optB88-vdW the cycles don't settle, but swing, and their mean is given. Such swings need the model's uniform layer, and may not be real. Near or below the simulated amounts of Cu* and N*, DFT's layers rebuild the face or react, so their saturation is unsure, and a real face may go on reacting.", "rev-vdW-DF2": {"outcomes": {"50 to 125 °C": "no growth of CuAl2, with solid AlN favoured; the co-reactant by itself, from the clean face, goes on depositing its own metal", "150 to 250 °C": "no growth of CuAl2, with solid C favoured; the co-reactant by itself, from the clean face, goes on depositing its own metal", "275 °C": "growth, off the film's composition, with solid C favoured; the co-reactant by itself, from the clean face, goes on depositing its own metal", "300 to 350 °C": "no growth of CuAl2, with solid AlN favoured; the co-reactant by itself, from the clean face, goes on depositing its own metal", "375 to 525 °C": "no growth of CuAl2, with solid C favoured; the co-reactant by itself, from the clean face, goes on depositing its own metal", "550 to 575 °C": "unlimited growth, off the film's composition, with solid C favoured; the co-reactant by itself, from the clean face, goes on depositing its own metal", "600 °C": "the cycles deposit an excess of the co-reactant's metal, off the film's composition, with solid AlN favoured; a dose converts or removes nearly all of the main solid within reach, so the amounts may depend on that assumed depth; the co-reactant by itself, from the clean face, goes on depositing its own metal", "625 °C": "unlimited growth, off the film's composition, with solid C favoured; a dose converts or removes nearly all of the main solid within reach, so the amounts may depend on that assumed depth; the co-reactant by itself, from the clean face, goes on depositing its own metal", "650 °C": "unlimited growth, off the film's composition, with solid C favoured; the co-reactant by itself, from the clean face, goes on depositing its own metal"}, "°C": [100, 150, 200, 250, 300, 350, 400], "Cu in a cycle": [0, 0, 0.0082, 0.15, 0.14, 0, 0], "Al in a cycle": [0, 0, 0, 0.064, 0.062, 0, 0], "Cu from the precursor alone, with no sink for its carbon": [0, 0, 0, 0.0062, 0, 0, 0], "Cu from the precursor alone, if its residues can form solids, and its carbon graphite, with no barrier": [0, 0, 0, 0.0062, 0, 0, 0], "atoms from Al(CH3CH(CH2)CH3)3 alone, in one dose after a long exposure of the clean face": [3500, 58000, 550000, 3400000, 7800000, 7400000, 6700000], "still_changing_in_the_last_cycle": "175 to 200, 250 to 300, 450 to 475 and 525 to 575 °C", "earlier_cycles_that_did_grow_where_the_last_doesn't,_if_ten_or_more": {"250 °C": 92, "300 °C": 79, "325 °C": 12}, "where_the_layer_swings_from_cycle_to_cycle_so_that_the_last_ones'_mean_is_given": "600 to 625 °C", "C left in broken ligands by its first dose": [11, 10, 8.6, 5.1, 4.6, 1.7, 0.026], "at_250_°C_where_the_cycles_give_no_growth": {"left_on_each_nm2": {"N*": 7.5, "CH2*": 2.6, "Cu*": 1.5}, "most_limiting_step": "CH2N* → HCN* + H*, in the dose and purge of [Cu(Me-amd)]2. Its barrier on the bare face is 1.29 eV. Made ten times faster both ways, it raises the growth a few cycles later from 0.14 to 0.87, the most of 23 tried that pile up no residue. Over the last 20 of 200 more cycles the mean growth is 0.36 with that haste, and 0.086 without."}}, "r²SCAN+rVV10": {"outcomes": {"50 to 175 °C": "no growth of CuAl2, with solid AlN favoured; the co-reactant by itself, from the clean face, goes on depositing its own metal", "200 °C": "no growth of CuAl2, with solid C favoured; the co-reactant by itself, from the clean face, goes on depositing its own metal", "225 to 300 °C": "no growth of CuAl2, with solid AlN favoured; the co-reactant by itself, from the clean face, goes on depositing its own metal", "325 °C": "growth, off the film's composition, with solid AlN favoured; the co-reactant by itself, from the clean face, goes on depositing its own metal", "350 to 400 °C": "no growth of CuAl2, with solid AlN favoured; the co-reactant by itself, from the clean face, goes on depositing its own metal", "425 to 600 °C": "no growth of CuAl2, with solid C favoured; the co-reactant by itself, from the clean face, goes on depositing its own metal", "625 °C": "unlimited growth, off the film's composition, with solid C favoured; the co-reactant by itself, from the clean face, goes on depositing its own metal", "650 °C": "unlimited growth, off the film's composition, with solid AlN favoured; a dose converts or removes nearly all of the main solid within reach, so the amounts may depend on that assumed depth; the co-reactant by itself, from the clean face, goes on depositing its own metal"}, "°C": [100, 150, 200, 250, 300, 350, 400], "Cu in a cycle": [0, 0.0064, 0, 0, 0.13, 0.025, 0], "Al in a cycle": [0, 0, 0, 0, 0.057, 0.012, 0], "Cu from the precursor alone, with no sink for its carbon": [0, 0, 0, 0, 0, 0, 0], "Cu from the precursor alone, if its residues can form solids, and its carbon graphite, with no barrier": [0, 0, 0, 0, 0, 0, 0], "atoms from Al(CH3CH(CH2)CH3)3 alone, in one dose after a long exposure of the clean face": [590, 12000, 28000, 150000, 840000, 3200000, 6400000], "still_changing_in_the_last_cycle": "200, 325 to 350 and 600 °C", "earlier_cycles_that_did_grow_where_the_last_doesn't,_if_ten_or_more": {"350 °C": 53}, "where_the_layer_swings_from_cycle_to_cycle_so_that_the_last_ones'_mean_is_given": "650 °C", "C left in broken ligands by its first dose": [12, 12, 9.2, 7.3, 5.0, 4.7, 2.4], "at_300_°C_where_the_cycles_give_no_growth": {"left_on_each_nm2": {"N*": 8.2, "CH2*": 2.2, "Cu*": 0.2, "CH*": 0.12}, "most_limiting_step": "CH3CH(CH2)CH3* → CH3C(CH2)CH3* + H*, in the dose and purge of Al(CH3CH(CH2)CH3)3. Its barrier on the bare face is 0.96 eV. Made ten times faster both ways, it raises the growth a few cycles later from 0.13 to 0.23, the most of 22 tried that pile up no residue. Over the last 20 of 200 more cycles the mean growth is 0.15 with that haste, and 0.071 without."}}, "optB88-vdW": {"outcomes": {"50 to 150 °C": "no growth of CuAl2, with solid AlN favoured; the co-reactant by itself, from the clean face, goes on depositing its own metal", "175 to 225 °C": "no growth of CuAl2, with solid C favoured; the co-reactant by itself, from the clean face, goes on depositing its own metal", "250 to 275 °C": "growth, off the film's composition, with solid C favoured; the co-reactant by itself, from the clean face, goes on depositing its own metal", "300 °C": "growth, off the film's composition, with solid AlN favoured; the co-reactant by itself, from the clean face, goes on depositing its own metal", "325 to 350 °C": "no growth of CuAl2, with solid AlN favoured; the co-reactant by itself, from the clean face, goes on depositing its own metal", "375 °C": "growth, off the film's composition, with solid AlN favoured; the co-reactant by itself, from the clean face, goes on depositing its own metal", "400 °C": "no growth of CuAl2, with solid AlN favoured; the co-reactant by itself, from the clean face, goes on depositing its own metal", "425 to 550 °C": "no growth of CuAl2, with solid C favoured; the co-reactant by itself, from the clean face, goes on depositing its own metal", "575 to 600 °C": "unlimited growth, off the film's composition, with solid C favoured; the co-reactant by itself, from the clean face, goes on depositing its own metal", "625 °C": "unlimited growth, off the film's composition, with solid C favoured; a dose converts or removes nearly all of the main solid within reach, so the amounts may depend on that assumed depth; the co-reactant by itself, from the clean face, goes on depositing its own metal", "650 °C": "the cycles deposit an excess of the co-reactant's metal, off the film's composition, with solid AlN favoured; a dose converts or removes nearly all of the main solid within reach, so the amounts may depend on that assumed depth; the co-reactant by itself, from the clean face, goes on depositing its own metal"}, "°C": [100, 150, 200, 250, 300, 350, 400], "Cu in a cycle": [0.0065, 0.071, 0.075, 0.22, 0.17, 0, 0], "Al in a cycle": [0, 0, 0, 0.098, 0.076, 0.013, 0.031], "Cu from the precursor alone, with no sink for its carbon": [0, 0.013, 0, 0.0067, 0, 0, 0], "Cu from the precursor alone, if its residues can form solids, and its carbon graphite, with no barrier": [0, 0.013, 0, 0.0067, 0, 0, 0], "atoms from Al(CH3CH(CH2)CH3)3 alone, in one dose after a long exposure of the clean face": [1800, 32000, 320000, 2100000, 7800000, 7400000, 7000000], "still_changing_in_the_last_cycle": "150, 200, 250 to 300, 350 to 400, 450, 500 to 550 and 600 °C", "earlier_cycles_that_did_grow_where_the_last_doesn't,_if_ten_or_more": {"350 °C": 18}, "where_the_layer_swings_from_cycle_to_cycle_so_that_the_last_ones'_mean_is_given": "325 and 625 to 650 °C", "C left in broken ligands by its first dose": [10, 11, 8.6, 5.0, 4.5, 1.7, 0.041], "at_225_°C_where_the_cycles_give_no_growth": {"left_on_each_nm2": {"N*": 5.5, "CH2*": 4.2, "Cu*": 2.9, "CH*": 0.35}, "most_limiting_step": "CH3CH(CH2)CH3* → CH3C(CH2)CH3* + H*, in the dose and purge of Al(CH3CH(CH2)CH3)3. Its barrier on the bare face is 0.90 eV. Made ten times faster both ways, it raises the growth a few cycles later from 0.11 to 0.27, the most of 24 tried that pile up no residue. Over the last 20 of 200 more cycles the mean growth is 0.18 with that haste, and 0.1 without."}}, "RPBE": {"outcomes": {"50 to 100 °C": "no growth of CuAl2, with solid AlN favoured", "125 to 425 °C": "no growth of CuAl2, with solid C favoured", "450 to 650 °C": "no growth of CuAl2, with solid AlN favoured"}, "°C": [100, 150, 200, 250, 300, 350, 400], "Cu in a cycle": [0, 0, 0, 0, 0.011, 0, 0], "Al in a cycle": [0, 0, 0, 0, 0, 0, 0], "Cu from the precursor alone, with no sink for its carbon": [0, 0, 0, 0, 0, 0, 0], "Cu from the precursor alone, if its residues can form solids, and its carbon graphite, with no barrier": [0, 0, 0, 0, 0, 0, 0], "still_changing_in_the_last_cycle": "325 to 350 and 625 to 650 °C", "C left in broken ligands by its first dose": [11, 10, 6.0, 5.0, 4.8, 3.8, 2.7], "at_400_°C_where_the_cycles_give_no_growth": {"left_on_each_nm2": {"N*": 9.8, "Cu*": 1.1, "Al*": 0.99, "CHCC*": 0.58}, "most_limiting_step": "None was found within a few cycles, but making Me-amd* → CH3CNCH3* + CH3N* ten times faster both ways helps later. Over the last 20 of 200 more cycles the mean growth is 0.0016 with that haste, and 0.001 without. No other step was followed so long."}}, "rev-vdW-DF2, if every adsorbate crowds every other": {"50 to 125 °C": "no growth of CuAl2, with solid AlN favoured; the co-reactant by itself, from the clean face, goes on depositing its own metal", "150 to 200 °C": "no growth of CuAl2, with solid C favoured; the co-reactant by itself, from the clean face, goes on depositing its own metal", "225 to 650 °C": "no growth of CuAl2, with solid AlN favoured; the co-reactant by itself, from the clean face, goes on depositing its own metal"}}, "one_simulated_cycle": {"about": "Cycle 100 of rev-vdW-DF2's simulation at 275 °C, on each nm². Only the largest amounts are given.", "doses": [{"dose": "[Cu(Me-amd)]2", "gases_given_off_less_taken_up": {"[Cu(Me-amd)]2(g)": -0.13, "H2(g)": 0.063, "HCN(g)": 0.038, "C2H2(g)": 0.029}, "left_after_its_purge": {"N*": 10, "Cu*": 1.2, "CH2*": 0.4, "Al(Me-amd)*": 0.23, "CH*": 0.13}, "change_in_solids": {"Cu3Al(s)": 0.16, "Cu9Al4(s)": -0.095}}, {"dose": "Al(CH3CH(CH2)CH3)3", "gases_given_off_less_taken_up": {"CH3C(CH2)CH3(g)": 0.57, "Al(CH3CH(CH2)CH3)3(g)": -0.35, "H2(g)": 0.29, "Al(CH3CH(CH2)CH3)2(Me-amd)(g)": 0.23}, "left_after_its_purge": {"N*": 10, "Cu*": 0.6, "CH2*": 0.4, "CH*": 0.12}, "change_in_solids": {"Cu3Al(s)": -0.16, "Cu9Al4(s)": 0.12}}], "atoms_still_piling_up_in_each_cycle": {"N": 0.011}}, "simulated_window_up_to_400_°C": {"rev-vdW-DF2": "none", "r²SCAN+rVV10": "none", "optB88-vdW": "none", "RPBE": "none", "agreement": "No functional has one.", "rev-vdW-DF2, if every adsorbate crowds every other": "none"}}